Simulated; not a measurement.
{"formula": "Al2O3", "space_group": "R-3c", "property": "a dopant's or impurity's charge states, levels and formation energy", "of": {"defect": "interstitial H"}, "series": ["Guests between the atoms in Al2O3 (R-3c)", "H between the atoms in different crystals"], "results": {"r²SCAN": {"method": {"name": "r²SCAN supercell at one k-point, searched from several starting structures in PBEsol, corrected for its size, and set against HSE06's band edges, with the energies of the states that are stable or nearly so from a larger supercell of 190 atoms", "program": "VASP 6.6.1 for the supercells and the alignment of the band edges, and our DFT code for the host's permittivities, gap in HSE06 and competing phases, with our own scripts for the search, the relaxations and the size correction", "known_error": "As it's run here, 10 levels of interstitial hydrogen were 0.07 eV from measured ones on average, or 25% of their mean depth, and mostly too deep. The tests of the method as it's run here weren't blind: the calculation, and our rules for which values count, were refined after results on those cases had been seen, though nothing was fitted to them. With earlier builds and no larger supercell, a blind test passed our mark on hydrogen in eight semiconductors, whose depths were 0.07 eV from measured ones on average (17% of the mean depth). In wide gaps hydrogen came out deep where a shallow state is also seen. Formation energies were checked only for 8 interstitial 3d metals in Si, and were 0.43 eV (16%) from measured ones on average, and mostly too low.", "formation_energies": "They are VASP's, all lowered by 0.04 eV, which is our DFT code's difference from it on single points at a charge of +1, each with its own elements. That is because VASP's PAW files here are lighter."}, "values": {"host_band_gap_in_HSE06_eV": 8.11, "stable_charges": [1, -1], "transition_levels": [{"charges": "+1/-1", "above_valence_band_eV": 5.5, "below_conduction_band_eV": 2.61}], "formation_energy_with_fermi_level_at_valence_band_top_eV": {"+1": -1.58, "0": 4.34, "-1": 9.43}, "formation_energy_with_fermi_level_in_mid_gap_eV": 2.48, "growth_for_these_energies": {"favours_the_defect": "most", "chemical_potentials_from_elements_at_0_K_eV": {"H": -0.71}, "in_equilibrium_with": ["H₂ gas at 1000 K and 1 bar"]}, "capture_of_a_carrier": {"charge_before": -1, "captures": "hole", "zero_phonon_line_eV": 5.09, "relaxation_energy_eV": 2.25, "mean_phonon_energy_meV": 67, "huang_rhys_factor": 33.4, "classical_barrier_to_nonradiative_capture_eV": 0.89, "emission_peak_if_radiative_eV": 2.83, "emission_width_at_300_K_eV": 0.99}}, "bader_charges": {"method": "Bader's partition of r²SCAN's density in our DFT code, on VASP's structures and spins, in units of e. They are usually much smaller than formal charges.", "by_the_cell's_charge": {"+1": {"guest": 0.6, "nearest_neighbours": [{"element": "O", "count": 1, "mean_charge": -1.56, "in_the_perfect_crystal": -1.73}]}, "−1": {"guest": -0.8, "nearest_neighbours": [{"element": "Al", "count": 2, "mean_charge": 2.58, "in_the_perfect_crystal": 2.6}]}}}, "second_code": {"method": "Our DFT code repeated the stable states in r²SCAN as single points on VASP's structures and spins, with its own PAW files and its own energies of the elements. It then searched each for a lower electronic state, with the spin free and the atoms held. The structures, the band edges, any change in a larger supercell and any hydrogen-like estimate are taken from the first calculation, so those aren't checked.", "levels_above_valence_band": {"(+1/−1)": {"VASP_eV": 5.5, "dft_eV": 5.51, "difference_as_percent_of_the_gap": 0.2}}, "formation_energy_from_the_elements_in_mid_gap": {"VASP_eV": 1.81, "dft_eV": 1.77, "difference_as_percent": -2.4}, "search_by_charge": {"+1": "It found no state more than 0.05 eV lower.", "−1": "It found no state more than 0.05 eV lower."}}}, "HSE06": {"method": {"name": "HSE06 supercell at one k-point, with the atoms relaxed from where r²SCAN left them after a search in PBEsol, and corrected for its size, with r²SCAN's changes of energy in a larger supercell of 190 atoms", "program": "Our DFT code, after the semilocal runs in VASP 6.6.1, with our own scripts for the search, the relaxations and the size correction", "known_error": "As it's run here, 10 levels of interstitial hydrogen were 0.06 eV from measured ones on average, or 23% of their mean depth. The tests of the method as it's run here weren't blind: the calculation, and our rules for which values count, were refined after results on those cases had been seen, though nothing was fitted to them. With an earlier build of VASP, no larger supercell and the atoms held, a blind test passed our mark on hydrogen in eight semiconductors, whose depths were 0.09 eV from measured ones on average (20% of the mean depth). In wide gaps hydrogen came out deep where a shallow state is also seen."}, "values": {"host_band_gap_eV": 8.12, "stable_charges": [1, -1], "transition_levels": [{"charges": "+1/-1", "above_valence_band_eV": 5.48, "below_conduction_band_eV": 2.64}]}}, "DD-RSH-CAM": {"method": {"name": "DD-RSH-CAM supercell at one k-point, with the atoms relaxed from where r²SCAN left them after a search in PBEsol, and corrected for its size, with r²SCAN's changes of energy in a larger supercell of 190 atoms", "program": "Our DFT code, after the semilocal runs in VASP 6.6.1, with our own scripts for the search, the relaxations and the size correction", "known_error": "As it's run here, 10 levels of interstitial hydrogen were 0.18 eV from measured ones on average, or 67% of their mean depth, and mostly too deep. We count that as a miss. The tests of the method as it's run here weren't blind: the calculation, and our rules for which values count, were refined after results on those cases had been seen, though nothing was fitted to them. With an earlier build of VASP, no larger supercell and the atoms held, a blind test passed our mark on hydrogen in eight semiconductors, whose depths were 0.13 eV from measured ones on average (29% of the mean depth). In wide gaps hydrogen came out deep where a shallow state is also seen."}, "values": {"host_band_gap_eV": 9.99, "stable_charges": [1, -1], "transition_levels": [{"charges": "+1/-1", "above_valence_band_eV": 6.87, "below_conduction_band_eV": 3.12}]}}}, "agreement": "The functionals r²SCAN, HSE06 and DD-RSH-CAM agree that this defect can turn positive (a donor level) or negative (an acceptor level), and that it is stable at a charge of +1 and −1. A level counts here however deep it is, and needn't dope the crystal. The one level that can be compared is (+1/−1): r²SCAN, HSE06 and DD-RSH-CAM put it 68%, 67% and 69% of the way up their gaps, and differ by 2% of the gap. These results aren't independent: the hybrids start from r²SCAN's structures and spins, or from each other's, and try no other charge, and r²SCAN takes HSE06's band edges.", "formation_energy_from_the_elements_in_mid_gap": {"about": "The guest comes from its element at 0 K, and any atom that it replaces returns to its own, so no compound limits their chemical potentials. The Fermi level is in the middle of HSE06's gap, and each method has its own lowest charge there. The elements have r²SCAN's structures and magnetic orders in each method, but for weak moments and moves worth under 0.05 eV, and any change that r²SCAN found in a larger supercell is added in each. Unless it's noted otherwise, the r²SCAN and rev-vdW-DF2 values are VASP's, shifted by our DFT code's difference from it on single points in r²SCAN. The HSE06 value comes from the same code and supercells as its levels, with no dispersion forces. The rev-vdW-DF2 value comes from single points in VASP on r²SCAN's structures and spins, at each charge within 0.5 eV of the lowest in r²SCAN. HSE06's and rev-vdW-DF2's formation energies haven't been checked against measurements.", "r²SCAN": {"program": "VASP, shifted towards our DFT code", "charge": 1, "energy_eV": 1.77}, "HSE06": {"program": "our DFT code", "charge": 1, "energy_eV": 1.75, "by_charge_with_fermi_level_at_valence_band_top_eV": {"+1": -2.31, "−1": 8.65}}, "rev-vdW-DF2": {"program": "VASP, shifted towards our DFT code", "charge": 1, "energy_eV": 1.81}, "agreement": {"on_the_sign": "they agree", "spread_eV": 0.06, "spread_as_percent_of_the_mean_size": 3}}, "explaining_quantities": {"about": "These are for the first supercell, and the charges that came out stable, except those whose energy is only an estimate. Each functional relaxes from the last one's structure, and stops once it's predicted to gain under 8 meV more (16 in r²SCAN, after its first step), so distances may be a few hundredths of an Å off its own minimum, or still the last one's. One k-point can split bonds that should be equal, by as much as 6% for a soft centre in a narrow gap, and so a splitting of that size doesn't show a real distortion. A guest's move off its site may be false too. Orbitals are Kohn–Sham ones at the supercell's one k-point, which misses the band edges, and count from that functional's own valence-band top with no correction for the cell's charge, so they aren't transition levels. The nearest atoms needn't all be bonded.", "host_band_edges_on_r²SCAN's_structure_with_the_mean_potentials_aligned": {"r²SCAN": {"valence_band_top_eV": 0.0, "conduction_band_bottom_eV": 7.15}, "HSE06": {"valence_band_top_eV": -0.88, "conduction_band_bottom_eV": 7.23}}, "host_static_permittivity_in_r²SCAN_principal_values": [9.4, 9.4, 11.4], "r²SCAN": {"moments_and_shares": "within VASP's atomic spheres", "by_charge": {"+1": {"nearest_atoms_Å": {"O": [1.02, 1.64], "Al": [1.99, 2.12]}, "largest_move_of_a_host_atom_Å": 0.16, "the_cell's_moment_μB": 0, "highest_filled_orbital": {"eV": -0.16, "percent_on_the_guest": 0}, "lowest_empty_orbital": {"eV": 7.88, "percent_on_the_guest": 1}}, "-1": {"no_atom_moved_in_this_functional": true, "nearest_atoms_Å": {"Al": [1.67, 1.67], "O": [2.13, 2.13]}, "largest_move_of_a_host_atom_Å": 0.25, "the_cell's_moment_μB": 0, "highest_filled_orbital": {"eV": 3.02, "percent_on_the_guest": 40}, "lowest_empty_orbital": {"eV": 8.14, "percent_on_the_guest": 0}}}}, "HSE06": {"moments_and_shares": "Hirshfeld's and Voronoi's, in our DFT code", "by_charge": {"+1": {"nearest_atoms_Å": {"O": [1.0, 1.65], "Al": [2.0, 2.11]}, "largest_move_of_a_host_atom_Å": 0.17, "the_cell's_moment_μB": 0, "highest_filled_orbital": {"eV": -0.17, "percent_on_the_guest": 0}, "lowest_empty_orbital": {"eV": 8.89, "percent_on_the_guest": 3}}, "-1": {"nearest_atoms_Å": {"Al": [1.66, 1.66], "O": [2.12, 2.12]}, "largest_move_of_a_host_atom_Å": 0.26, "the_cell's_moment_μB": 0, "highest_filled_orbital": {"eV": 3.11, "percent_on_the_guest": 49}, "lowest_empty_orbital": {"eV": 9.13, "percent_on_the_guest": 1}}}}, "DD-RSH-CAM": {"moments_and_shares": "Hirshfeld's and Voronoi's, in our DFT code", "by_charge": {"+1": {"nearest_atoms_Å": {"O": [0.97, 1.7], "Al": [2.01, 2.1]}, "largest_move_of_a_host_atom_Å": 0.18, "the_cell's_moment_μB": 0, "highest_filled_orbital": {"eV": -0.18, "percent_on_the_guest": 0}, "lowest_empty_orbital": {"eV": 10.86, "percent_on_the_guest": 2}}, "-1": {"nearest_atoms_Å": {"Al": [1.66, 1.67], "O": [2.12, 2.12]}, "largest_move_of_a_host_atom_Å": 0.26, "the_cell's_moment_μB": 0, "highest_filled_orbital": {"eV": 3.48, "percent_on_the_guest": 51}, "lowest_empty_orbital": {"eV": 11.09, "percent_on_the_guest": 1}}}}}, "structure": {"host": {"relaxed_in": "r²SCAN", "relaxed_by": "our DFT code", "cell": {"a": 4.759, "c": 12.996}, "sites": [["Al", "12c", 0, 0, 0.1481], ["O", "18e", 0.3064, 0, 0.25]], "starting_structure": "a measured one from the Crystallography Open Database"}, "defect_in_r²SCAN": {"supercell_vectors_Å": [[-4.759, -8.244, 0.0], [-9.519, 0.0, 0.0], [-4.759, -2.748, -8.664]], "the_16_nearest_atoms_from_the_guest_by_charge_Å": {"+1": [["O", -0.02, 0.66, 0.77], ["O", -0.82, -0.67, -1.25], ["Al", -1.73, 0.81, -0.55], ["Al", 0.86, -0.7, 1.8], ["O", 1.52, 0.86, -1.33], ["O", 0.06, -2.1, 0.86], ["Al", 0.83, 2.18, -0.05], ["Al", 0.8, -0.63, -2.21], ["O", -2.32, -0.49, 0.84], ["Al", -1.6, -2.01, 0.02], ["O", -0.68, 2.12, -1.31], ["O", 2.44, -0.53, 0.86], ["Al", -1.65, 0.71, 2.2], ["O", 1.7, -1.99, -1.33], ["O", -0.67, -0.63, 3.01], ["O", -2.31, 1.98, 0.83]], "-1": [["Al", 0.0, 0.0, 1.67], ["Al", 0.01, 0.0, -1.67], ["O", -1.79, -0.1, -1.14], ["O", -0.8, -1.61, 1.14], ["O", -0.98, 1.51, 1.14], ["O", 0.99, -1.5, -1.14], ["O", 0.82, 1.61, -1.13], ["O", 1.8, 0.1, 1.14], ["Al", -2.39, 1.39, -0.23], ["Al", -2.4, -1.38, 0.23], ["Al", 0.02, 2.77, 0.23], ["Al", 0.0, -2.77, -0.23], ["Al", 2.42, 1.38, -0.23], ["Al", 2.41, -1.4, 0.23], ["O", -3.1, 0.11, 1.09], ["O", -1.45, 2.75, -1.09]]}}}, "notes": {"on all the methods": ["Charges from +1 to −1 were calculated, in a supercell of 80 atoms whose images lie 9.5 Å apart. There, at one mean-value k-point, away from Γ, VASP relaxed 42 defect structures with PBEsol, and then, with r²SCAN, the best at each charge that the defect held. A relaxation stops, often at its first step in the second functional, once it is predicted to gain under 4 meV more in the first or 8 meV in the second (16 after its first step), and that gain is counted. One that runs out of steps may have up to 50 meV left. The size correction (after Kumagai and Oba) uses a static permittivity of 9.4 to 11.4 by axis. Of the structures in PBEsol, 28 began from random places, at charges of +1, 0 and −1. Where PBEsol left other forms near the best there, the lowest few were relaxed in r²SCAN too. Last, three in PBEsol began from the best structure of a nearby charge. That stage found no clearly lower state that is counted.", "Only the nearest neighbours are listed, so longer bonds may be left out.", "Every value leaves out spin–orbit coupling, which in r²SCAN hardly changes the host's gap.", "The host was relaxed with its symmetry kept. On a coarser k-mesh that both codes took, VASP's gap with the supercell's PAW files differs from our DFT code's in HSE06 by −0.025 eV (−0.3%), and in DD-RSH-CAM by −0.117 eV (−1.2%). The conduction-band bottom is set by our DFT code's gap, so depths below it from VASP's cells would change by as much against VASP's own.", "DD-RSH-CAM's share of exact exchange comes from the electronic permittivity in r²SCAN, and wasn't made self-consistent. Fitted to the screening in the random-phase approximation on r²SCAN's bands, its inverse range is 1.56 Å⁻¹.", "The search can still miss a lower structure. In 91 settled defects of a random sample, twelve further random starting structures at each charge that they held lowered the least energy at some Fermi level by over 0.1 eV in 11, in r²SCAN's first supercell. The median of those falls was 0.4 eV (17% of the gap), and the largest 1.9 eV. Counting unstable charges too, 27 of 424 states fell by over 0.1 eV. This record's values include no such further random structures.", "To scale any error here, 0.1 eV is 1.2% of this crystal's gap in HSE06. The tests and other runs of ours that the methods' notes cite mostly used earlier builds of the programs."], "on r²SCAN": ["Aligned by the mean electrostatic potential, HSE06's valence-band top lies 0.88 eV below r²SCAN's, and its conduction-band bottom 0.07 eV above r²SCAN's, whose gap is 7.15 eV with the supercell's settings. Unless it is said below, a deep level stays put while those edges move, so its depth changes by that edge's shift.", "With r²SCAN, VASP also relaxed the states that are stable or nearly so in a larger supercell, of 190 atoms whose images lie 12.7 Å apart, and corrected them likewise. That changed their energies by +0.02 eV at +1, 0.00 eV at 0 and −0.01 eV at −1. The results include those changes, while the structures and the relaxation that follows a capture are the first cell's. Any other charge takes the change of the nearest one that was repeated. Counting from the valence-band top, the first cell alone gave (+1/−1) at 5.51 eV.", "The level (+1/−1) takes more than one electron at once (negative U), and there the charge 0 lies 0.41 eV higher.", "At a charge of +1, it has 1 O at 1.02 Å. At a charge of −1, it has 2 Al at 1.67 Å.", "At a charge of −1 the defect can capture a hole from the valence-band top, which frees 5.09 eV. The atoms then move, by 2.3 amu^½ Å in mass-weighted distance, and give 2.25 eV to phonons, so the emission peaks at 2.83 eV. Of that relaxation, 0.50 eV is the correction for the cell's size, mostly for the ions' polarisation beyond it. The motion and its forces are only those within the cell. By the forces that set off that motion, the phonons' mean energy is 67 meV, and so the Huang–Rhys factor is 33. That makes the band 0.92 eV wide at half its height in the cold, and 0.99 eV at 300 K. The two states' parabolas cross 0.89 eV up, which is the classical barrier to capture without light. Any error in HSE06's gap passes into these energies. This capture is at the level (0/−1), 5.09 eV above the valence-band top and 3.02 eV below the conduction-band bottom. That isn't among the levels above, since the state at a charge of 0 misses being stable by 0.41 eV where it comes nearest. In that state, with one unpaired electron and 53% of the atoms' spin on one H, it has 2 Al at 1.92 Å and 6 O at 2.03 Å. Stiff modes rule the phonons' mean energy, so the Huang–Rhys factor is a lower bound. The hole is taken from its band's edge, though by this method it first traps itself in this crystal, by 0.80 eV, which would lower the zero-phonon line by as much. In our tests of an earlier version of this method in GaN, emission peaks were 0.15 to 0.9 eV too low, or 4 to 26% of its gap.", "H₂ is taken as no richer than at 1000 K and 1 bar, and all else is at 0 K. With the Fermi level less than 1.58 eV above the valence-band top its energy is below zero, so it would form until it had pushed the Fermi level back.", "HSE06 often makes so wide a gap too narrow, by a few tenths of an eV or, in the widest, by over 2 eV, so levels may lie further from one edge or both than is given, and one just inside the true gap may be missed. The edges' error also passes into the formation energies of charged states, and of those with a shallow or localised carrier.", "The chemical potentials rest on energies at 0 K in r²SCAN, by our DFT code, of the elements, the host and any competing phases, each relaxed within its symmetry and searched for lower magnetic states in small cells. Those phases were picked from lists of known and predicted crystals by earlier calculations and learned potentials' estimates, so one may have been missed. Unmeasured cells that seem to be only the host with a little of the guest weren't counted."], "on HSE06": ["Our DFT code then relaxed the perfect cell and three of the defect's structures in HSE06, on the same lattice. The perfect cell's atoms hardly moved. The valence-band top and the gap of 8.12 eV are HSE06's by our DFT code for the crystal's own cell, whose atoms were relaxed likewise, but on a k-mesh and with its symmetry kept. That widened the gap by 0.01 eV.", "At each structure's end our DFT code searched for a lower electronic state, with the net spin free. The atoms were held in that search, so it can miss a state that is lower only once they have moved. For the states that count it found none more than 0.03 eV lower.", "With r²SCAN, VASP also relaxed the states that are stable or nearly so in a larger supercell, of 190 atoms whose images lie 12.7 Å apart, and corrected them likewise. That changed their energies by +0.02 eV at +1, 0.00 eV at 0 and −0.01 eV at −1. HSE06 wasn't run in that cell, and its energies at those charges are given the same changes. Any other charge takes the change of the nearest one that was repeated.", "As the Fermi level rises through the gap, the defect's charge goes from +1 to −1. (+1/−1) lies 5.48 eV above the valence-band top and 2.64 eV below the conduction-band bottom. It takes more than one electron at once (negative U), and there the charge 0 lies 0.57 eV higher.", "Counting from the valence-band top, the study from r²SCAN's energies, in HSE06's gap of 8.11 eV on r²SCAN's structure, has (+1/−1) at 5.50 eV.", "At a charge of +1, it has 1 O at 1.00 Å. At a charge of −1, it has 2 Al at 1.66 Å.", "The defect's own relaxation in HSE06 gained 0.01 eV at +1, 0.00 eV at 0 and 0.01 eV at −1.", "From H₂ gas at 1000 K and 1 bar, whatever else that would form, H⁺ costs −1.60 eV with the Fermi level at the valence-band top.", "HSE06 often makes so wide a gap too narrow, by a few tenths of an eV or, in the widest, by over 2 eV, so levels may lie further from one edge or both than is given, and one just inside the true gap may be missed."], "on DD-RSH-CAM": ["Our DFT code then relaxed the perfect cell and three of the defect's structures in DD-RSH-CAM, on the same lattice. The perfect cell's atoms hardly moved. The valence-band top and the gap of 9.99 eV are DD-RSH-CAM's by our DFT code for the crystal's own cell, whose atoms were relaxed likewise, but on a k-mesh and with its symmetry kept. That widened the gap by 0.01 eV. DD-RSH-CAM's share of exact exchange falls from 100% at short range to 32% at long range, which is the inverse of the crystal's electronic permittivity, and is half way between at 0.3 Å.", "At each structure's end our DFT code searched for a lower electronic state, with the net spin free. The atoms were held in that search, so it can miss a state that is lower only once they have moved. For the states that count it found none more than 0.03 eV lower.", "With r²SCAN, VASP also relaxed the states that are stable or nearly so in a larger supercell, of 190 atoms whose images lie 12.7 Å apart, and corrected them likewise. That changed their energies by +0.02 eV at +1, 0.00 eV at 0 and −0.01 eV at −1. DD-RSH-CAM wasn't run in that cell, and its energies at those charges are given the same changes. Any other charge takes the change of the nearest one that was repeated.", "As the Fermi level rises through the gap, the defect's charge goes from +1 to −1. (+1/−1) lies 6.87 eV above the valence-band top and 3.12 eV below the conduction-band bottom. It takes more than one electron at once (negative U), and there the charge 0 lies 0.66 eV higher.", "Counting from the valence-band top, the study from r²SCAN's energies, in HSE06's gap of 8.1 eV, has (+1/−1) at 5.50 eV. That puts (+1/−1) 2.61 eV below HSE06's conduction-band bottom.", "At a charge of +1, it has 1 O at 0.97 Å. At a charge of −1, it has 2 Al at 1.67 Å.", "The defect's own relaxation in DD-RSH-CAM gained 0.03 eV at +1, 0.01 eV at 0 and 0.02 eV at −1.", "From H₂ gas at 1000 K and 1 bar, whatever else that would form, H⁺ costs −3.07 eV with the Fermi level at the valence-band top.", "In our tests on oxides of Zn, Cd or main-group metals, DD-RSH-CAM's gap was usually wider than the measured one, in nine of them by 0.7 eV on average. So this gap may be too wide, and levels may lie nearer one edge or both than is given."]}, "run_times": ["HSE06 single point, with a search for lower states, in our DFT code (80 atoms): 145 s on 8 vCPUs (AMD EPYC).", "HSE06 relaxation, with a search for lower states, in our DFT code (80 atoms): 16 s on one H200.", "HSE06 band edges of the host in our DFT code (10 atoms): 10 s on 16 vCPUs (AMD EPYC).", "HSE06 relaxation of the host's own cell in our DFT code (10 atoms): 27 s on 8 vCPUs (Intel Xeon).", "HSE06 band edges of the host in our DFT code (10 atoms): 23 s on 8 vCPUs (AMD EPYC).", "HSE06 relaxation, with a search for lower states, in our DFT code, 3 runs (81 atoms): 250 to 450 s each on 8 vCPUs (AMD EPYC).", "DD-RSH-CAM single point, with a search for lower states, in our DFT code (80 atoms): 190 s on 8 vCPUs (AMD EPYC).", "DD-RSH-CAM relaxation, with a search for lower states, in our DFT code (80 atoms): 11 s on one H200.", "DD-RSH-CAM band edges of the host in our DFT code (10 atoms): 16 s on 16 vCPUs (AMD EPYC).", "DD-RSH-CAM relaxation of the host's own cell in our DFT code (10 atoms): 128 s on 8 vCPUs (Intel Xeon).", "DD-RSH-CAM band edges of the host in our DFT code (10 atoms): 110 s on 8 vCPUs (Intel Xeon).", "DD-RSH-CAM relaxation, with a search for lower states, in our DFT code, 3 runs (81 atoms): 494 to 538 s each on 8 vCPUs (AMD EPYC).", "HSE06 single point of a reference in our DFT code (2 atoms): 5 s on 8 vCPUs (AMD EPYC).", "DD-RSH-CAM single point of a reference in our DFT code (2 atoms): 10 s on 8 vCPUs (AMD EPYC).", "r²SCAN single point, with a search for lower states, in our DFT code, 3 runs (80 to 81 atoms): 41 to 43 s each on 8 vCPUs (AMD EPYC, Intel Xeon).", "r²SCAN single point of a reference in our DFT code (2 atoms): 4 s on 8 vCPUs (AMD EPYC)."]}